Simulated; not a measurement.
{"formula": "GdRu2", "space_group": "P6_3/mmc", "property": "relaxed structure and ground state", "method": {"name": "rev-vdW-DF2", "program": "VASP 6.6.1", "in_general": "The crystal is relaxed with density functional theory in VASP, a plane-wave PAW code, using rev-vdW-DF2, a nonlocal van der Waals functional, with spin. DFT starts from a learned potential's guess (PET-MAD or PET-OMat) where that lies near the starting structure, and from the starting structure too where the guess goes far. A few collinear magnetic orders are tried wherever a moment survives, and the relaxation keeps the starting symmetry unless such an order lowers it. All this is at 0 K, for perfectly ordered crystals, without zero-point energy, spin–orbit coupling or a Hubbard U. VASP gives the energies, forces and stresses, and our own optimiser moves the atoms and the cell, with the stress corrected for the finite cutoff."}, "values": {"volume_Å3_per_atom": 17.73, "density_g_per_cm3": 11.22, "formation_energy_eV_per_atom": -0.258, "band_gap_eV": 0.0, "magnetic_order": "ferromagnetic", "net_spin_moment_μB_per_formula_unit": 6.83, "largest_atomic_spin_moment_μB": 6.97}, "structure": {"cell": {"a": 5.237, "c": 8.959}, "sites": [["Gd", "4f", "1/3", "2/3", 0.0674], ["Ru", "2a", 0, 0, 0], ["Ru", "6h", 0.83, 0.66, 0.25]], "relaxed_in": "rev-vdW-DF2", "starting_structure": "a calculated one from the Open Quantum Materials Database", "before_relaxation": {"space_group": "P6_3/mmc", "cell": {"a": 5.271, "c": 8.945}, "sites": [["Gd", "4f", "1/3", "2/3", 0.0667], ["Ru", "2a", 0, 0, 0], ["Ru", "6h", 0.8298, 0.6596, 0.25]]}}, "notes_on_the_results": {"notes": ["Relaxed GdRu₂: space group P6_3/mmc, 12 atoms in the primitive cell, 17.73 Å³ per atom, 11.22 g/cm³", "Neighbours: Gd has 12 Ru (3 at 3.08, 6 at 3.09 and 3 at 3.21 Å) and 4 Gd (3 at 3.26 and 1 at 3.27 Å). Ru1 has 6 Ru at 2.72 Å and 6 Gd at 3.08 Å [icosahedron]. Ru2 has 6 Ru (2 at 2.57, 2 at 2.67 and 2 at 2.72 Å) and 6 Gd (4 at 3.09 and 2 at 3.21 Å) [icosahedron].", "Formation energy: −0.258 eV per atom, from hcp Gd (space group P6_3/mmc, antiferromagnetic in rev-vdW-DF2, unlike the real metal) and hcp Ru (space group P6_3/mmc).", "Magnetism: ferromagnetic, with a net moment of 6.83 μB per formula unit (μ₀M = 1.497 T). The moments within atomic spheres, whose radii are about 0.4 of each atom's shortest bond and so grow with it, are Gd 6.97, Ru1 −0.10, Ru2 −0.13 μB.", "This is the lowest state found from nine collinear starts. On the structure relaxed from parallel spins, rougher runs with fewer k-points give the states these energies in meV per Gd, by the share of Gd–Gd pairs that are opposed: parallel, 0; 3/4 at 3.26 Å and none at 5.25 Å, +4.9; half at 3.26 Å and none at 5.25 Å, +6.2; 3/4 at 3.26 Å and 2/3 at 5.25 Å, +7.5; all at 3.26 Å and none at 5.25 Å, +11.7. With each relaxed and with the full k-points, the best other state lies 6.3 meV per Gd higher. The list leaves out further states, from +7.9 up.", "Band gap (rev-vdW-DF2): none, so it is a metal. The density of states at the Fermi level, averaged over about 0.1 eV, is 1.11 per eV per atom. Its spin polarisation is 8%, in favour of the majority spin."]}, "run_times": {"this_calculation": ["VASP, rev-vdW-DF2 single point, 8 runs (12 atoms, spin-polarised): from 4.6 min (32 k-points, light settings) to 11 min (320 k-points) on 16 vCPUs, summing to 55 min.", "VASP, rev-vdW-DF2 single point, 4 runs (24 atoms, 72 k-points, spin-polarised, light settings): 11 to 19 min each on 32 vCPUs, summing to 55 min.", "The learned potential PET-OMat, finite-difference Hessian to precondition DFT's relaxation, 3 runs (12 atoms): 10 to 18 s each on 4 vCPUs (AMD EPYC), summing to 44 s.", "VASP, rev-vdW-DF2 relaxation, 3 runs (12 atoms, spin-polarised): from 21 min (320 k-points, 3 steps) to 32 min (320 k-points, 4 steps) on 16 vCPUs, summing to 76 min.", "VASP, rev-vdW-DF2 single point with band energies (12 atoms, 320 k-points, bands at 64 k-points, spin-polarised): 15 min on 16 vCPUs (Intel Xeon).", "Together these used 69 vCPU-hours."]}}